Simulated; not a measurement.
{"formula": "YCo4Ge", "space_group": "Cmmm", "property": "plasma frequency and Fermi velocity", "method": {"name": "r²SCAN", "program": "The DFT code and BoltzTraP2 26.3.1", "known_error": "In our tests on 28 metals, its plasma frequencies missed the measured ones by 13% in the median and were mostly too high, most of all in the magnets Fe and FeSn, at 1.7 and 2.6 times the measured."}, "notes": ["BoltzTraP2 interpolated the bands from 1380 irreducible k-points. The sums over the Fermi surface are at 300 K, without spin–orbit coupling. The plasma frequency is Drude's, unscreened. All electrons are taken to have one mean free path λ, which isn't calculated. Correlations that make electrons heavier are left out.", "These are the figures of the magnetic order that is given, and can change much with that order.", "The remaining notes are on the crystal's structure and ground state.", "r²SCAN puts the magnetic metals Cr, Fe and Co too low in energy beside many of their compounds, so one that has been made can seem unstable, most of all where that element is among its competing phases.", "r²SCAN can give a metal moments that are too large, or that the real one lacks, and can choose the wrong order."], "structure": {"cell": {"a": 4.893, "b": 8.897, "c": 3.987}, "sites": [["Y", "2a", 0, 0, 0], ["Co", "4f", 0.25, 0.25, 0.5], ["Co", "4i", 0, 0.3145, 0], ["Ge", "2c", 0.5, 0, 0.5]], "relaxed_in": "r²SCAN", "starting_structure": "a calculated one from the Alexandria database"}, "values": {"plasma_frequency_eV": 2.96, "rms_fermi_velocity_1e5_m_per_s": 2.95, "resistivity_times_mean_free_path_1e-16_ohm_m2": 17.9, "lowest_plasma_frequency_eV": 2.91, "highest_plasma_frequency_eV": 3.04, "resistivity_times_mean_free_path_along_best_axis_1e-16_ohm_m2": 17.1, "resistivity_times_mean_free_path_along_worst_axis_1e-16_ohm_m2": 19.9}, "ground_state": {"method": "r²SCAN", "program": "dft", "energy_above_hull_meV_per_atom": 95, "magnetic_order": "antiferromagnetic"}, "notes_on_the_results": {"notes": ["The plasma frequency is 3.04 eV along a, 2.94 along c and 2.91 along b, with a root mean square of 2.96. On their own k-mesh, these sums have 0.56 states per eV and atom at the Fermi level.", "The resistivity times λ is 17.1 × 10⁻¹⁶ Ω m² along a, 17.1 along c and 19.9 along b, with a harmonic mean of 17.9."]}, "run_times": {"this_property": ["r²SCAN single point with band energies, 10 runs (12 atoms, 504 k-points, spin-polarised): from 24 s (bands at 269 k-points) to 56 s (bands at 320 k-points) on 16 vCPUs, summing to 6.0 min.", "BoltzTraP2, band interpolation and Boltzmann transport, 4 runs (12 atoms, 20 bands): from 5 s (90 irreducible k-points) to 16 s (1,380 irreducible k-points) on 4 vCPUs (AMD EPYC), summing to 34 s.", "Together these used 99 vCPU-minutes."]}}